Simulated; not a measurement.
{"material": "amorphous SiO₂/largely crystalline HfO₂ with an oxide layer of 75% Al and 25% Ac", "family": "dipole layers between amorphous silica and largely crystalline hafnia", "design": {"dopant": "Ac", "codopant": "Al", "share": 75}, "added_cations_1e14_per_cm2": {"Ac": 1.81, "Al": 5.44}, "method": "Learned potentials made this structure. NEP89 quenched the two films, and PET-MAD relaxed them, and then, with every mass set to 25 u, melted the middle of the stack at 5000 K, held it at 3200 K for 4.5 ps, cooled it to 1400 K in 9 ps and then to 100 K, and relaxed it. r²SCAN at 500 eV (PAW, Γ point, dipole correction) then relaxed it for up to 12 steps, towards 0.12 eV/Å. Atoms tagged 0 stayed where the potentials put them, and those tagged 2 moved as one body. The undoped stacks' and crystalline oxides' values were calculated beforehand in the DFT code, with the same PAW files. A threshold shift is the vacuum step of a blank, which is the same stack with a layer of HfO₂, less this stack's.", "check_against_measurements": "This method missed its check: for six elements, differences between mean shifts were 0.32 V off, where 0.25 was allowed and predicting no change gives 0.44. That supports a large change's direction, and not its size. The other quantities are unchecked. No measured shift was compared for Ac. Measured with Al alone, in other stacks: +40 mV for each 10¹⁴/cm² (Suarez-Segovia et al., IEEE Electron Device Letters), and +0.12 V for 0.56 nm of its oxide (Zheng et al., IEEE Transactions on Electron Devices, 2022).", "limits": "There is no silicon channel, gate metal or fixed charge, and the layer was put at the interface by hand. The potentials have no explicit long-range electrostatics. PET-MAD's energies favour large dipoles more than r²SCAN's do, so it probably exaggerates differences between layers. The slab's free faces can set its gap. The melt's height is fixed by an assumed volume for each oxide, which the added thickness mostly repeats.", "note": "This is one small glass. Its step scatters from glass to glass by 0.6 to 1.2 V, depending on the layer, so only the mean of many is a prediction. A state's shares are as the DFT code divides it among the atoms, and another division would give other shares.", "zero_of_the_shifts": "The blank only adds HfO₂ to HfO₂, which should shift nothing, yet its vacuum step lies 0.26 ± 0.05 V from that of the stack with no layer, for an unknown cause. So the zero of these shifts is unsure by about that much, and those from the blank were mostly more negative than the measured ones. This layer's mean shift is negative from the blank and positive from the stack with no layer, so the calculation doesn't show which way it moves a threshold.", "threshold_shift_of_all_cells_V": {"mean": -0.082, "standard_error": 0.082, "cells": 128, "mean_from_the_stack_with_no_layer": 0.183}, "r2SCAN": {"vacuum_step_hafnia_less_silica_eV": -1.758, "slab_gap_eV": 3.509, "highest_filled_state_shares": {"O": 0.93, "Si": 0.0, "Hf": 0.01, "Al": 0.03, "Ac": 0.02}, "lowest_empty_state_shares": {"O": 0.4, "Si": 0.0, "Hf": 0.6, "Al": 0.0, "Ac": 0.0}, "threshold_shift_V": 1.024, "largest_force_left_eV_per_angstrom": 0.082, "dopants": {"Ac": {"effective_coordination_number": 5.02, "oxygen_bond_angstrom": 2.509, "share_of_its_oxygens_on_Si": 0.38, "share_of_its_oxygens_on_Hf": 0.38}, "Al": {"effective_coordination_number": 4.16, "oxygen_bond_angstrom": 1.803, "share_of_its_oxygens_on_Si": 0.19, "share_of_its_oxygens_on_Hf": 0.67}}, "Si_O_Si_bridges": 44, "oxygens_on_one_Si": 8, "O_O_bonds": 0}, "structure_from_the_learned_potentials": {"cell_angstrom": [10.5, 10.5, 29.0], "elements": "O O Si O O O O O O O Si O O O Si Si O O Si Si O O Si Si O O Si O Si Si O Si Si Si Si Si O Si Si O Si O Si O O O O O Si O O O O O O Si O O O O O O O Si O O Si O O O O O O Hf Hf Hf O O O Hf O O O O O Hf O O O Hf Hf Hf O O O Hf O O O O O Hf O O O O O O O Hf O O O O Hf O Hf O O Hf Hf O O O Hf O O O O O Hf O Hf Hf Hf Hf O Hf O O O Hf O Hf O Al O Al O O O O O Al O Al O Al O O Ac O Ac Al", "tags": "10100010110100101111011010000011100011111111101011110000100000100001011122112221211122111112122221211212212122121111121221112222222111121112222111111111111111111111", "positions_angstrom": [[8.624, 8.637, 10.246], [10.096, 2.97, 6.22], [1.78, 9.905, 11.362], [10.276, 7.886, 8.343], [8.275, 9.634, 7.7], [0.673, 5.413, 7.462], [8.319, 4.971, 10.487], [6.567, 9.819, 5.555], [1.107, 6.376, 9.92], [2.168, 9.442, 18.148], [7.968, 6.648, 6.569], [4.623, 3.785, 13.143], [10.433, 0.871, 7.765], [6.603, 4.826, 8.561], [6.018, 7.21, 12.364], [10.237, 1.318, 6.21], [6.534, 1.949, 12.421], [8.89, 2.005, 13.534], [8.102, 1.598, 12.175], [1.614, 5.01, 10.579], [8.426, 7.992, 5.713], [3.157, 2.648, 11.352], [6.06, 3.505, 12.427], [3.906, 7.888, 8.119], [4.889, 8.385, 12.123], [9.047, 0.356, 5.586], [1.273, 0.52, 8.596], [5.052, 3.951, 6.74], [8.095, 9.594, 6.087], [8.754, 8.41, 8.652], [5.89, 3.848, 10.838], [3.809, 8.815, 11.012], [3.066, 2.781, 9.727], [2.573, 0.771, 6.056], [4.541, 2.48, 7.19], [5.128, 10.182, 6.22], [0.978, 10.115, 9.943], [1.48, 3.895, 15.215], [8.538, 8.951, 11.856], [7.452, 7.921, 12.53], [6.723, 5.06, 10.176], [3.376, 10.393, 11.124], [3.115, 3.741, 12.573], [2.575, 4.307, 9.465], [2.541, 5.137, 11.911], [2.347, 10.496, 7.491], [7.228, 4.387, 13.065], [4.578, 6.407, 7.97], [9.374, 3.756, 10.238], [0.297, 4.116, 10.943], [6.094, 6.364, 10.971], [8.777, 2.393, 10.902], [7.896, 7.128, 8.138], [5.435, 1.147, 6.902], [3.135, 2.264, 6.394], [9.962, 4.317, 7.182], [8.14, 0.011, 11.915], [4.354, 2.448, 8.797], [2.32, 7.533, 7.88], [6.473, 6.124, 6.212], [8.878, 5.3, 6.459], [1.109, 0.936, 5.375], [4.298, 8.41, 9.571], [0.96, 6.769, 8.356], [9.624, 3.639, 8.629], [4.681, 8.892, 7.105], [5.628, 5.337, 7.363], [1.835, 1.878, 9.234], [3.78, 10.468, 5.296], [9.764, 8.665, 12.842], [2.106, 3.437, 13.786], [1.295, 10.336, 12.812], [5.786, 5.689, 21.693], [7.04, 2.187, 23.274], [8.271, 6.976, 17.989], [8.594, 0.486, 18.297], [8.509, 5.691, 21.88], [5.786, 2.188, 21.692], [5.748, 0.438, 23.649], [5.62, 5.778, 19.603], [5.747, 7.444, 23.649], [9.947, 2.167, 18.02], [2.811, 0.327, 15.704], [9.62, 5.39, 18.136], [0.494, 3.94, 23.641], [9.625, 7.439, 22.168], [0.537, 5.244, 15.12], [9.784, 7.53, 19.696], [7.014, 7.314, 19.64], [3.264, 7.643, 18.126], [1.374, 0.51, 16.853], [7.042, 9.186, 23.274], [10.223, 9.838, 17.848], [3.261, 2.19, 21.889], [5.789, 9.184, 21.691], [9.623, 3.939, 22.166], [0.494, 0.439, 23.642], [8.316, 3.647, 16.39], [8.51, 9.188, 21.881], [5.149, 2.762, 17.744], [9.39, 7.181, 16.271], [4.373, 7.442, 22.179], [4.974, 8.908, 17.876], [8.19, 7.438, 23.698], [2.935, 3.94, 23.701], [4.527, 7.533, 20.015], [5.747, 3.942, 23.65], [9.798, 3.836, 20.017], [8.188, 3.939, 23.693], [1.785, 9.188, 23.274], [10.193, 0.483, 20.064], [0.493, 7.439, 23.642], [7.555, 9.109, 17.925], [1.452, 6.64, 17.527], [5.822, 1.99, 19.611], [5.901, 4.699, 15.817], [0.695, 2.367, 19.615], [0.536, 5.683, 21.685], [5.748, 9.529, 15.166], [1.787, 5.687, 23.273], [7.042, 5.689, 23.274], [1.898, 7.44, 19.811], [4.664, 0.399, 20.035], [7.174, 0.365, 19.754], [9.624, 0.44, 22.169], [3.258, 9.192, 21.889], [2.934, 0.44, 23.704], [3.259, 5.691, 21.887], [0.533, 2.187, 21.687], [8.19, 0.438, 23.696], [4.374, 0.44, 22.18], [7.514, 2.661, 18.655], [9.253, 1.874, 15.426], [0.646, 9.089, 19.498], [6.014, 9.149, 19.584], [4.375, 3.942, 22.177], [2.169, 1.87, 18.282], [3.359, 3.71, 18.045], [4.794, 3.84, 20.056], [0.535, 9.185, 21.687], [8.506, 2.188, 21.88], [1.787, 2.189, 23.273], [2.933, 7.44, 23.702], [0.686, 5.855, 19.384], [7.061, 5.133, 18.287], [6.588, 3.728, 17.102], [3.873, 7.232, 16.096], [0.624, 6.874, 15.958], [1.843, 4.154, 19.406], [5.646, 6.626, 13.833], [0.629, 2.618, 15.759], [4.095, 5.65, 18.28], [6.718, 7.142, 16.428], [5.288, 6.302, 15.6], [10.417, 0.173, 15.274], [0.299, 9.45, 14.021], [1.187, 8.208, 14.934], [6.289, 8.895, 16.624], [7.941, 0.898, 16.508], [2.673, 4.113, 16.292], [8.24, 5.617, 14.669], [2.308, 8.312, 11.444], [3.654, 9.11, 14.465], [8.916, 3.736, 18.294]]}, "structure_after_r2SCAN": {"cell_angstrom": [10.5, 10.5, 29.0], "elements": "O O Si O O O O O O O Si O O O Si Si O O Si Si O O Si Si O O Si O Si Si O Si Si Si Si Si O Si Si O Si O Si O O O O O Si O O O O O O Si O O O O O O O Si O O Si O O O O O O Hf Hf Hf O O O Hf O O O O O Hf O O O Hf Hf Hf O O O Hf O O O O O Hf O O O O O O O Hf O O O O Hf O Hf O O Hf Hf O O O Hf O O O O O Hf O Hf Hf Hf Hf O Hf O O O Hf O Hf O Al O Al O O O O O Al O Al O Al O O Ac O Ac Al", "tags": "10100010110100101111011010000011100011111111101011110000100000100001011122112221211122111112122221211212212122121111121221112222222111121112222111111111111111111111", "positions_angstrom": [[8.652, 8.676, 10.23], [10.096, 2.97, 6.22], [1.92, 9.972, 11.297], [10.276, 7.886, 8.343], [8.275, 9.634, 7.7], [0.673, 5.413, 7.462], [8.365, 5.014, 10.453], [6.567, 9.819, 5.555], [1.119, 6.408, 9.927], [2.385, 9.552, 17.941], [7.968, 6.648, 6.569], [4.678, 3.842, 13.118], [10.433, 0.871, 7.765], [6.603, 4.826, 8.561], [6.15, 7.313, 12.255], [10.237, 1.318, 6.21], [6.569, 1.995, 12.423], [9.004, 2.052, 13.412], [8.125, 1.624, 12.127], [1.632, 5.029, 10.554], [8.426, 7.992, 5.713], [3.217, 2.683, 11.308], [6.114, 3.558, 12.413], [3.906, 7.888, 8.119], [5.18, 8.618, 11.973], [9.047, 0.356, 5.586], [1.273, 0.52, 8.596], [5.052, 3.951, 6.74], [8.095, 9.594, 6.087], [8.754, 8.41, 8.652], [5.92, 3.905, 10.829], [3.987, 8.944, 10.948], [3.058, 2.793, 9.698], [2.573, 0.771, 6.056], [4.541, 2.48, 7.19], [5.128, 10.182, 6.22], [1.042, 10.07, 9.917], [1.604, 4.033, 15.077], [8.642, 9.006, 11.829], [7.651, 7.87, 12.503], [6.766, 5.096, 10.155], [3.487, 10.5, 10.95], [3.193, 3.794, 12.499], [2.545, 4.308, 9.413], [2.622, 5.188, 11.834], [2.347, 10.496, 7.491], [7.302, 4.444, 12.99], [4.578, 6.407, 7.97], [9.396, 3.774, 10.228], [0.312, 4.143, 10.949], [6.173, 6.45, 10.88], [8.768, 2.406, 10.836], [7.896, 7.128, 8.138], [5.435, 1.147, 6.902], [3.135, 2.264, 6.394], [9.962, 4.317, 7.182], [8.126, 0.029, 11.895], [4.354, 2.448, 8.797], [2.32, 7.533, 7.88], [6.473, 6.124, 6.212], [8.878, 5.3, 6.459], [1.109, 0.936, 5.375], [4.378, 8.409, 9.535], [0.96, 6.769, 8.356], [9.624, 3.639, 8.629], [4.681, 8.892, 7.105], [5.628, 5.337, 7.363], [1.819, 1.878, 9.246], [3.78, 10.468, 5.296], [9.925, 8.8, 12.755], [2.151, 3.474, 13.663], [1.45, 10.487, 12.716], [5.998, 5.784, 21.456], [7.253, 2.282, 23.037], [8.485, 7.066, 17.793], [8.794, 0.578, 18.124], [8.721, 5.786, 21.642], [5.999, 2.283, 21.455], [5.961, 0.533, 23.412], [5.823, 5.862, 19.371], [5.959, 7.539, 23.412], [10.119, 2.269, 17.831], [3.023, 0.529, 15.499], [9.831, 5.479, 17.91], [0.706, 4.035, 23.404], [9.837, 7.535, 21.93], [0.707, 5.403, 14.933], [9.985, 7.62, 19.493], [7.206, 7.394, 19.422], [3.481, 7.763, 17.914], [1.597, 0.608, 16.658], [7.255, 9.281, 23.037], [10.416, 9.917, 17.659], [3.473, 2.285, 21.651], [6.002, 9.28, 21.454], [9.836, 4.035, 21.929], [0.707, 0.534, 23.404], [8.483, 3.738, 16.214], [8.723, 9.284, 21.643], [5.343, 2.853, 17.522], [9.584, 7.328, 16.092], [4.585, 7.537, 21.942], [5.196, 9.028, 17.644], [8.403, 7.533, 23.46], [3.148, 4.035, 23.464], [4.731, 7.632, 19.782], [5.96, 4.037, 23.412], [9.995, 3.95, 19.798], [8.4, 4.035, 23.456], [1.998, 9.283, 23.037], [10.394, 0.581, 19.848], [0.706, 7.534, 23.404], [7.774, 9.191, 17.734], [1.641, 6.771, 17.334], [6.012, 2.075, 19.378], [6.057, 4.807, 15.638], [0.886, 2.48, 19.377], [0.749, 5.779, 21.448], [6.026, 9.586, 14.931], [1.999, 5.782, 23.036], [7.255, 5.785, 23.037], [2.105, 7.536, 19.608], [4.852, 0.488, 19.808], [7.363, 0.444, 19.561], [9.836, 0.535, 21.931], [3.471, 9.287, 21.651], [3.147, 0.535, 23.466], [3.472, 5.786, 21.65], [0.746, 2.282, 21.449], [8.402, 0.533, 23.459], [4.587, 0.535, 21.943], [7.718, 2.727, 18.498], [9.41, 1.986, 15.291], [0.856, 9.178, 19.272], [6.226, 9.234, 19.352], [4.588, 4.037, 21.94], [2.368, 1.994, 18.066], [3.555, 3.812, 17.814], [4.987, 3.931, 19.827], [0.748, 9.28, 21.449], [8.719, 2.284, 21.643], [2.0, 2.284, 23.036], [3.145, 7.535, 23.465], [0.894, 5.954, 19.155], [7.286, 5.182, 18.102], [6.764, 3.823, 16.875], [4.047, 7.352, 15.93], [0.811, 7.013, 15.781], [2.043, 4.262, 19.176], [5.673, 6.73, 13.674], [0.752, 2.792, 15.662], [4.307, 5.747, 18.054], [6.908, 7.217, 16.252], [5.441, 6.4, 15.443], [10.606, 0.317, 15.145], [0.475, 9.593, 13.914], [1.39, 8.378, 14.818], [6.536, 8.99, 16.407], [8.109, 0.982, 16.351], [2.849, 4.271, 16.088], [8.424, 5.785, 14.443], [2.534, 8.413, 11.509], [3.879, 9.253, 14.282], [9.07, 3.852, 18.095]]}, "run_times": ["melt and quench of 2 cells with the learned potential PET-MAD, 64 runs (164 atoms): 2,962 to 7,570 s each on 4 vCPUs (AMD EPYC).", "r²SCAN relaxation, 128 runs (164 atoms): 256 to 1,338 s each on 16 vCPUs (AMD EPYC, Intel Xeon).", "HSE06 single point, 4 runs (164 atoms): 573 to 1,251 s each on 16 vCPUs (AMD EPYC, Intel Xeon)."]}